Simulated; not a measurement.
{"formula": "MnSiB", "space_group": "P2_1/m", "property": "orbital make-up of the electronic states", "method": {"name": "r²SCAN, with Löwdin's projections of the states", "program": "our DFT code", "known_error": "In our tests on 61 crystals, our DFT code and VASP agreed within 0.05 eV on a centre and 1 point on a share nine times in ten, but another choice of orbitals often changes a share by 10 to 60% of itself, and typically moves a centre by 0.1 eV, or by 0.3 for an early metal's d and 0.7 for a metal's p."}, "notes": ["Our DFT code projects the states on free atoms' orbitals, made orthogonal by Löwdin's method, and our own script averages over energy, so counts and shares are approximate.", "A shell's centre is the mean energy of the middle 80% of its filled states, over all its element's atoms, and its marks are the means around their 10% and 90% points. Its count includes its share of the bonds, so a formally empty shell has one too.", "Energies are from the Fermi level, and states are counted down to −12 eV, or −17 for Si 3p and B 2p. A shell may have gaps between its marks, so its centre is a mean and needn't be a level. Weight in a distant band can pull a mark far out, and the centre too.", "Densities of states are of both spins, and are converged to about 5%, except beside narrow peaks and in dips. Those at the Fermi level are averaged over about 0.1 eV, so beside a steep edge they take in its tail.", "The rest of the states lies in shells that aren't named, such as most elements' outer s, or in no orbital, as between the atoms. Most metals' empty p shells aren't projected on, so their neighbours' counts and shares take in part of that weight."], "caution": "The crystal's structure or ground state is in some doubt; see the notes after the results.", "values": {"filled_shells": {"Mn 3d": {"electrons_per_atom": 6.0, "centre_eV": -2.28, "lower_mark_eV": -5.3, "upper_mark_eV": -0.7}, "Si 3p": {"electrons_per_atom": 2.7, "centre_eV": -5.32, "lower_mark_eV": -10.8, "upper_mark_eV": -1.6}, "B 2p": {"electrons_per_atom": 2.6, "centre_eV": -4.76, "lower_mark_eV": -9.7, "upper_mark_eV": -1.9}}, "states_at_the_fermi_level_per_eV_per_atom": 0.1, "mean_states_per_eV_per_atom_in_ranges_from_the_fermi_level": {"−1.5 to 0 eV": 0.54, "−0.3 to 0 eV": 0.096, "0 to 0.3 eV": 0.15, "0 to 1.5 eV": 0.37}, "shares_at_the_fermi_level_percent": {"Mn 3d": 82, "Si 3p": 9, "B 2p": 6, "the rest": 3}, "states_at_the_fermi_level_per_eV_per_atom_of_its_element": {"Mn 3d": 0.25, "Si 3p": 0.028, "B 2p": 0.017}}, "structure": {"cell": {"a": 4.028, "b": 2.861, "c": 5.205, "beta": 100.77}, "sites": [["Mn", "2e", 0.1711, 0.25, 0.1847], ["Si", "2e", 0.7382, 0.25, 0.4508], ["B", "2e", 0.6345, 0.25, 0.0437]], "relaxed_in": "r²SCAN", "starting_structure": "a calculated one from the Alexandria database"}, "ground_state": {"method": "r²SCAN", "program": "our DFT code", "energy_above_hull_meV_per_atom": 93, "magnetic_order": "antiferromagnetic", "kind_of_order_is_decided_in_this_method": false}, "notes_on_the_results": {"notes": ["Within 1.5 eV of the Fermi level the density of states, per eV and atom and averaged over about 0.1 eV, is highest (0.79) at −0.65 eV. It stays above half of that from −2.33 to −0.43 eV. Within 1.5 eV of the Fermi level it is lowest (0.088) at −0.10 eV.", "The remaining notes are on the crystal's structure and ground state.", "The magnetic order is undecided, since the lowest states are too close to rank with confidence. DFT often gives a metal weak moments that the real one lacks, so this one's may not be real."]}, "run_times": {"this_property": ["Our DFT code, r²SCAN single point with density of states (6 atoms, 756 k-points, 5,083-point k-mesh for the density of states, spin-polarised): 52 s on 16 vCPUs (AMD EPYC)."]}}